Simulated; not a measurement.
{"formula": "ScZr2", "space_group": "C2/m", "property": "electric field gradients and quadrupole couplings", "method": {"name": "r²SCAN", "program": "dft", "known_error": "In our tests on 74 crystals, 83 quadrupole couplings of various elements lay typically 10% from the measured ones, and within 25% four times in five, though small ones can be far off."}, "notes": ["The gradients are for atoms at rest. Vzz is the tensor's principal value of largest size. A coupling is the size of eQVzz/h, for the isotope's tabulated quadrupole moment Q (Stone, IAEA, INDC(NDS)-0833, 2021). A site's number counts its element's sites in the structure's order."], "caution": "Some of these results are doubtful; see the notes after them.", "values": {"sites": {"Sc": {"Vzz_1e21_V_per_m2": 1.55, "asymmetry": 0.71, "Vzz_axis": "at 37° to its shortest bond (to Zr)", "isotope": "45Sc", "quadrupole_coupling_size_MHz": 8.27, "highest_NQR_line_MHz": 1.68}, "Zr1": {"Vzz_1e21_V_per_m2": 5.54, "asymmetry": 0.27, "isotope": "91Zr", "quadrupole_coupling_size_MHz": 23.6, "highest_NQR_line_MHz": 6.98}, "Zr2": {"Vzz_1e21_V_per_m2": 5.02, "asymmetry": 0.45, "isotope": "91Zr", "quadrupole_coupling_size_MHz": 21.4, "highest_NQR_line_MHz": 6.18}}}, "structure": {"cell": {"a": 11.765, "b": 3.252, "c": 7.634, "beta": 103.11}, "sites": [["Sc", "4i", 0.0289, 0, 0.3077], ["Zr", "4i", 0.3014, 0, 0.358], ["Zr", "4i", 0.3607, 0, 0.9723]], "relaxed_in": "r²SCAN", "starting_structure": "a calculated one from the Alexandria database"}, "ground_state": {"method": "r²SCAN", "program": "dft", "energy_above_hull_meV_per_atom": 18, "magnetic_order": "none"}, "notes_on_the_results": {"notes": ["At Zr1 and Zr2, a coarser mesh of k-points may change the gradient by up to a quarter, or by 0.04 × 10²¹ V/m² where it is small.", "The remaining notes are on the crystal's structure and ground state.", "Another structure of this formula, one from OQMD in space group Cmcm, lies 10 meV per atom below the crystal."]}, "run_times": {"this_property": ["r²SCAN single point with electric field gradients, 2 runs (6 atoms): 21 s (1,620 k-points) and 36 s (3,240 k-points) on 16 vCPUs (Intel Xeon)."]}}